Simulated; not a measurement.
{"formula": "Na5InO4", "space_group": "Pmmn", "property": "band gap under pressure", "method": {"name": "r²SCAN, from cells of slightly less and more volume with the shape and atoms relaxed, at 0 K", "program": "dft", "known_error": "In our tests of r²SCAN on nine mostly stiff crystals without moments, the gap's dE/d ln V was on average 1.0 eV from the measured one and its dE/dP 7 meV per GPa, though a soft crystal's error per GPa can be many times that."}, "notes": ["The remaining notes are on the crystal's structure and ground state.", "A real form can lie above another if it is made at high pressure or temperature. DFT can also misrank two forms, as r²SCAN puts rutile above anatase, and hcp Co above bcc.", "The gap of an oxide of Zn, Cd, In or tetravalent Sn in r²SCAN is often half the real one."], "values": {"gap_slope_with_pressure_meV_per_GPa": 40.6, "gap_slope_with_log_volume_eV": -2.26, "least_direct_gap_slope_with_log_volume_eV": -2.42, "hydrostatic_bulk_modulus_GPa": 55.7}, "structure": {"origin_choice": 2, "cell": {"a": 7.365, "b": 7.573, "c": 5.453}, "sites": [["Na", "2a", 0.25, 0.25, 0.1967], ["Na", "8g", 0.0101, 0.5554, 0.2557], ["In", "2b", 0.25, 0.75, 0.7794], ["O", "4e", 0.25, 0.5166, 0.9828], ["O", "4f", 0.5119, 0.25, 0.4216]], "relaxed_in": "r²SCAN", "starting_structure": "a calculated one from the Materials Project"}, "ground_state": {"method": "r²SCAN", "program": "dft", "energy_above_hull_meV_per_atom": 6, "band_gap_eV": 2.34, "magnetic_order": "none"}, "notes_on_the_results": {"notes": ["With 2% less and more volume (steps of 0.02 in ln V), and the shape and atoms relaxed, the pressure changes by +1.17 and −1.06 GPa, which is a bulk modulus of 55.7 GPa. Each 1% of volume changes a by 0.34%, b by 0.34% and c by 0.32%.", "The r²SCAN gap changes by +46 meV when squeezed and by −45 meV when stretched, so dE/d ln V is −2.26 eV and dE/dP is 40.6 meV per GPa.", "The least direct gap changes by +49 meV when squeezed and by −48 meV when stretched, so its dE/d ln V is −2.42 eV and its dE/dP is 43.5 meV per GPa.", "The remaining notes are on the crystal's structure and ground state.", "The crystal lies 6 meV per atom above another structure of this formula, one from the Materials Project in space group Pbca."]}, "run_times": {"this_property": ["r²SCAN relaxation in a fixed cell, 6 runs (20 atoms, 128 k-points): from 8 s (1 step) to 19 s (4 steps) on 16 vCPUs (AMD EPYC), summing to 83 s.", "r²SCAN single point with band energies, 3 runs (20 atoms, bands at 47 k-points): from 7 s (36 k-points) to 10 s (45 k-points) on 16 vCPUs (AMD EPYC), summing to 24 s.", "Together these used 29 vCPU-minutes."]}}